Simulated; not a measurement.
{"step": "SiH3I* → SiH3* + I*", "face": "tetragonal WSi₂(112)", "about": "Part of a network of reactions for the thermal atomic layer deposition of WSi2 on itself. The slab was cut from the crystal at rev-vdW-DF2's lattice (a = 3.226, c = 7.858 Å), and is 8.4 Å thick, with its lowest 57% of atoms held and Si outermost. In rev-vdW-DF2 it had the lowest surface energy of 19 endings of 9 low-index faces that aren't polar, each in its smallest cell, at chemical potentials midway between those of the film's equilibria with its two neighbouring solids. In rev-vdW-DF2's tests of this slab with Cl, CO and an adatom, a finer k-mesh than the energies' moved an energy of adsorption by up to 0.005 eV (0.3%), a wider cell (where the site was the same) by 0.04 eV (2.4%), and more held layers by 0.09 eV (5.5%), where the percentages are of those energies' mean size. Its outer atoms shift off their symmetric places, in patterns that lie within 0.02 eV a cell of one another. The film is taken to be this form of the crystal, though it may grow in another, or be amorphous.", "method": "Plane-wave PAW DFT in our DFT code. rev-vdW-DF2 made the structures and vibrations, from starts that learned potentials proposed, and r²SCAN+rVV10, optB88-vdW and RPBE are single points on those structures. optB88-vdW is close kin to rev-vdW-DF2, so their agreement shows little, and RPBE has no dispersion, so it binds large fragments too weakly. A star marks what is adsorbed. Each fragment is alone in its cell on a clean face, where a film that grows is crowded and rough. Energies are electronic, with no zero-point energy unless they say so. The slab is W24Si60, with its lowest 48 atoms held, in a cell of 1.24 nm² by 25 Å, with a dipole correction. Its k-mesh is 2×2 shifted for structures and 3×3 for energies, which are extrapolated from a Gaussian smearing of 0.2 eV. Each energy had a search for lower electronic states. rev-vdW-DF2's also tested for a magnet, and the other methods have spin only where it found one. Wavenumbers are with the slab held still, so by the reduced mass the stretch of a bond to one of its atoms is too low, by up to about half where that atom is much the lighter. Reactants and products are each at their lowest found, and apart, from runs that aren't among those timed here. For a metal complex that any cycle doses, a whole silane, H2, O2, O3 and N2O, that is only among the forms in which it lands from the gas. Free molecules and solids were relaxed in rev-vdW-DF2 too, in cells and meshes of their own, and each method has one cutoff for them and the slab. Atoms count as bonded within 1.22 times the sum of their covalent radii plus 0.1 Å, and hollows of different stacking aren't told apart.", "search": "The learned potential PET-MAD began 18 scans and 40 guesses with the bonds half made, and refined the lowest, which it also tried at 24 other places. Another learned potential climbed from 32 copies of the lowest tops. DFT tried 2 of the lowest paths, and a lower one may exist. Moves between sites and conformers are taken to be faster than the step. One calculator jumped between all these structures, which is the likely cause of any warning on its trajectory's energy.", "known_errors": ["Against 15 barriers of small molecules on Ru, Rh, Ir and NiAl, derived from measurements (three are those of functionals that match molecular beams, one of them RPBE), the mean absolute error was 0.41 eV (46% of the mean size) in rev-vdW-DF2, 0.50 (55%) in r²SCAN+rVV10, 0.35 (39%) in optB88-vdW and 0.16 (18%) in RPBE. On average rev-vdW-DF2 put the 7 from the gas 0.56 eV (77%) too low, the 5 splittings on the surface 0.29 eV (31%) too low and the 3 recombinations 0.28 eV (22%) too high. In rev-vdW-DF2, 29 differences between them of over 0.2 eV (0.87 on average) were 58% off, and 86% had the right sign. So rev-vdW-DF2 missed our pass mark (0.2 eV and 25%, with differences under 50% off and 85% right in sign). RPBE met it. Trends between faces are barely tested. No measured case had a halogen, a precursor or a large ligand, or was on Mo or a silicide.", "A random 162 steps were searched again on PET-MAD alone, about three times as hard and from another seed. In rev-vdW-DF2 its top was over 0.1 eV lower (about 14% of a typical barrier) in 24, and that much higher in 11. Only 10 of the lower ones were converged saddles that lead to the products, and those were at most 0.5 eV lower.", "As a test of the program alone, VASP made r²SCAN+rVV10 single points on the same structures for 1099 steps of smaller fragments without spin. Its barriers differed from our DFT code's by a mean 0.004 eV (0.6% of their mean size), and by at most 0.03."], "outcome": "The top is a saddle that was converged on DFT's forces, with a negative curvature along its mode. DFT relaxations from its two sides gave the structures before and after it. Those could stop at 0.05 eV/Å, so either may be a shelf and no true minimum.", "top_above_the_reactants_eV": {"rev-vdW-DF2": 0.11, "r²SCAN+rVV10": 0.15, "optB88-vdW": 0.15, "RPBE": 0.22, "range": "0.11 eV, 70% of their mean size (0.04 eV without RPBE)"}, "top_above_the_free_molecule_eV": {"rev-vdW-DF2": -0.38, "r²SCAN+rVV10": -0.37, "optB88-vdW": -0.39, "RPBE": 0.34, "range": "0.73 eV, 197% of their mean size (0.02 eV without RPBE)", "signs": "differ, but only by RPBE's"}, "reaction_energy_eV": {"rev-vdW-DF2": -1.31, "r²SCAN+rVV10": -1.44, "optB88-vdW": -1.31, "RPBE": -1.38, "range": "0.13 eV, 10% of their mean size (0.13 eV without RPBE)", "signs": "agree"}, "rates": {"about": "By transition-state theory, at kT/h over the highest in free energy of the top and the two sides, with no tunnelling, diffusion or count of equivalent paths. Where two fragments meet, a constant is per site, and is to be multiplied by both coverages. The adsorbate's atoms vibrate harmonically on a rigid slab, with imaginary modes and those under 50 cm⁻¹ raised to that, which understates the entropy of what is loosely bound.", "°C": [200, 300, 400], "forward": {"rev-vdW-DF2_zero_point_change_to_the_top_eV": -0.02, "rev-vdW-DF2_prefactor_over_the_top_at_300_°C_per_s": "7.1e+11", "log10_rate_constant_per_s": {"rev-vdW-DF2": [10.9, 11.1, 11.2], "r²SCAN+rVV10": [10.5, 10.7, 10.9], "optB88-vdW": [10.5, 10.7, 10.9], "RPBE": [9.8, 10.1, 10.4], "range": [1.1, 1.0, 0.8], "range_without_RPBE": [0.4, 0.4, 0.3]}}, "backward": {"rev-vdW-DF2_zero_point_change_to_the_top_eV": 0.0, "rev-vdW-DF2_prefactor_over_the_top_at_300_°C_per_s": "8.6e+11", "log10_rate_constant_per_s": {"rev-vdW-DF2": [-3.1, -0.5, 1.4], "r²SCAN+rVV10": [-4.9, -2.0, 0.1], "optB88-vdW": [-3.6, -0.9, 1.0], "RPBE": [-5.0, -2.1, 0.0], "range": [1.9, 1.6, 1.4], "range_without_RPBE": [1.8, 1.5, 1.3]}}, "from_the_gas": {"about": "Of an ideal gas that is trapped at every collision, and then either leaves or takes this step, on 15 sites a nm².", "collisions_per_site_and_s_at_10_Pa": [6400.0, 5800.0, 5400.0], "log10_chance_per_collision": {"rev-vdW-DF2": [-0.3, -0.6, -0.9], "r²SCAN+rVV10": [-0.3, -0.7, -1.0], "optB88-vdW": [-0.2, -0.6, -0.9], "RPBE": [-7.7, -6.9, -6.3], "range": [7.5, 6.3, 5.4], "range_without_RPBE": [0.1, 0.1, 0.1]}}}, "in_rev-vdW-DF2": {"apart": {"SiH3I*": "no bond to the slab", "I*": "I to 1 Si", "SiH3*": "Si to 1 Si"}, "along_the_path": {"before": {"eV_against_the_top_on_the_structures_mesh": -0.11, "parting_Si1–I5_Å": 2.49, "bonded": "no bond to the slab"}, "top": {"eV_against_the_top_on_the_structures_mesh": 0.0, "parting_Si1–I5_Å": 2.62, "bonded": "I to 1 Si"}, "after": {"eV_against_the_top_on_the_structures_mesh": -1.4, "parting_Si1–I5_Å": 4.62, "bonded": "Si to 1 Si; I to 1 Si"}}, "at_the_top": {"bonds_to_the_slab_Å": {"I5–Si(s)": [2.89]}, "own_bonds_Å": {"Si1–H2": 1.49, "Si1–H3": 1.48, "Si1–H4": 1.49, "Si1–I5": 2.62}, "bader_charge_e": -0.0, "bader_charges_e": {"Si1": 2.32, "H2": -0.64, "H3": -0.64, "H4": -0.64, "I5": -0.41}, "work_function_eV": {"clean": 4.63, "with_it": 4.39}, "largest_move_of_a_slab_atom_Å": 0.12, "wavenumbers_cm-1": "110i 28 44 76 99 194 300 522 617 662 754 916 2092 2174 2183", "structure_Å": "Si1 0.00 0.00 2.45; H2 -0.07 0.73 3.75; H3 -1.22 -0.81 2.20; H4 0.88 0.68 1.46; I5 1.62 -2.02 2.86; Si(s) 1.74 -2.06 -0.02"}}, "notes": ["SiH3I* is taken as it lands from the gas, with no full bond from its Si to the slab. A form with one may be much lower, and may be the one in which it lands on another face.", "In RPBE the reactant lies above the free molecule at this structure, so that method's rates here mean little."], "run_times": ["a search for a fragment's poses with the learned potential PET-MAD (89 atoms): 158 s on 16 vCPUs (AMD EPYC).", "a search for a step's saddles with the learned potential PET-MAD (89 atoms): 1,296 s on 16 vCPUs (Intel Xeon).", "rev-vdW-DF2 search for a saddle and its ends in our DFT code, with the learned potential PET-MAD choosing the steps (89 atoms): 505 s on 16 vCPUs (AMD EPYC).", "rev-vdW-DF2 relaxation of a slab in our DFT code (84 atoms): 26 s on 16 vCPUs (AMD EPYC).", "rev-vdW-DF2 single point on a slab in our DFT code, with a search for lower electronic states, 3 runs (84 to 89 atoms): 16 to 204 s each on 16 vCPUs (AMD EPYC).", "r²SCAN+rVV10 single point on a slab in our DFT code, with a search for lower electronic states, 2 runs (84 to 89 atoms): 82 to 428 s each on 16 vCPUs (AMD EPYC, Intel Xeon).", "optB88-vdW single point on a slab in our DFT code, with a search for lower electronic states, 2 runs (84 to 89 atoms): 29 to 38 s each on 16 vCPUs (AMD EPYC).", "RPBE single point on a slab in our DFT code, with a search for lower electronic states, 2 runs (84 to 89 atoms): 19 to 71 s each on 16 vCPUs (AMD EPYC, Intel Xeon).", "searches for saddles and their ends with a learned potential, and not DFT (89 atoms): 16 s on one shared H100.", "rev-vdW-DF2 force constants of an adsorbate by finite differences in our DFT code (89 atoms): 700 s on 16 vCPUs (Intel Xeon)."]}